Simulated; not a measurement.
{"formula": "BaMgF4", "space_group": "Cmc2_1", "property": "the elastic constants, and the bulk, shear and Young's moduli, in a hybrid", "method": {"name": "small strains in a hybrid, starting from the crystal as relaxed in HSEsol", "program": "dft", "run_in": "HSEsol", "as_run": ["The DFT code strained the relaxed crystal in HSEsol. Its stresses are corrected for a coarse k-mesh by runs of r²SCAN."], "by_quantity": ["bulk modulus: HSEsol, Hill's mean"], "in_general": "The crystal is strained slightly along each independent direction, in the hybrid that relaxed it and its own magnetic order. Each cell's atoms are relaxed on a coarse k-mesh, and r²SCAN's change of stress on a fine one corrects for that, except in a magnetic or correlated insulator, or where a strain nearly closes r²SCAN's gap. The moduli are Hill's means at 0 K. The DFT code relaxes the crystal and each strained cell's atoms, and gives the stresses. Our own scripts combine them and fit the constants."}, "notes": ["The DFT code strained the relaxed crystal in HSEsol. Its stresses are corrected for a coarse k-mesh by runs of r²SCAN."], "values": {"bulk_modulus_in_GPa": 64, "shear_modulus_in_GPa": 34, "Young's_modulus_in_GPa": 86}, "structure": {"cell": {"a": 4.072, "b": 14.458, "c": 5.796}, "sites": [["Ba", "4a", 0, 0.15, 0], ["Mg", "4a", 0, 0.4155, 0.0421], ["F", "4a", 0, 0.0786, 0.5548], ["F", "4a", 0, 0.3036, 0.2338], ["F", "4a", 0, 0.3361, 0.7742], ["F", "4a", 0, 0.4727, 0.3576]], "relaxed_in": "HSEsol", "starting_structure": "a measured one from the Crystallography Open Database"}, "notes_on_the_results": {"notes": ["Elastic constants in GPa (atoms relaxed under strains of about 1%, x along a and y in the plane of a and b): C₁₁ = 148, C₁₂ = 37.4, C₁₃ = 70.2, C₂₂ = 81.8, C₂₃ = 31.2, C₃₃ = 102, C₄₄ = 25.1, C₅₅ = 56.5, C₆₆ = 32.9.", "A polycrystal, by Hill's mean: bulk modulus 63.8 GPa, shear modulus 33.9 GPa, Young's modulus 86.4 GPa, Poisson's ratio 0.27.", "Held at the hybrid's lattice and not its own, and with its atoms relaxed, r²SCAN gives a bulk modulus of 64.1 GPa and a shear modulus of 35.5 GPa."]}, "run_times": {"this_calculation": ["r²SCAN relaxation in a fixed cell for the elastic constants, 7 runs (12 atoms, 135 k-points): from 23 s (7 steps) to 54 s (6 steps) on 16 vCPUs, summing to 4.0 min.", "HSEsol relaxation in a fixed cell for the elastic constants, 6 runs (12 atoms, 36 k-points): from 2.0 min to 4.8 min (both of those: 5 steps) on 16 vCPUs, summing to 19 min.", "r²SCAN single point for the elastic constants, 12 runs (12 atoms): from 6 s (36 k-points) to 18 s (135 k-points) on 4 vCPUs (Intel Xeon), summing to 2.2 min.", "Together these used 6.3 vCPU-hours."]}}